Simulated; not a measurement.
{"formula": "Cs2AlBS4", "space_group": "Fddd", "property": "effective masses", "method": {"name": "r²SCAN+rVV10 without spin–orbit coupling or phonons, as the bare bands' conductivity masses, averaged over each edge's carriers at 300 K", "program": "The DFT code and BoltzTraP2 26.3.1", "known_error": "In our tests against HSE06 with spin–orbit coupling, r²SCAN's mean masses were 8% off for the electrons of 12 semiconductors and 13% off for the holes of nine, which were mostly too light."}, "notes": ["A carrier's mass is the harmonic mean over directions.", "The distance to the next band is the least at one k-point, among the states within 0.1 eV of the edge.", "Coordinates of k are in the reciprocal axes of the conventional cell.", "The remaining notes are on the crystal's structure and ground state.", "The gap in r²SCAN+rVV10 is typically 20 to 30% too narrow, by our tests."], "structure": {"origin_choice": 2, "cell": {"a": 5.498, "b": 13.357, "c": 24.319}, "sites": [["Cs", "16g", 0.125, 0.125, 0.3007], ["Al", "8a", 0.125, 0.125, 0.125], ["B", "8b", 0.125, 0.125, 0.625], ["S", "32h", 0.0896, 0.2924, 0.8286]], "relaxed_in": "r²SCAN+rVV10", "starting_structure": "a calculated one from the Alexandria database"}, "values": {"electron_mass_mₑ": 0.83, "electron_masses_by_direction_mₑ": {"along a": 0.54, "along b": 0.71, "along c": 2.7}, "electron_density_of_states_mass_mₑ": 1.6, "effective_density_of_conduction_states_at_300_K_per_cm3": 4.9e+19, "conduction_bottom_at": "near k = (0.37, 1, 1)", "distance_to_the_next_conduction_band_eV": 0.0, "hole_mass_mₑ": 1.9, "hole_masses_by_direction_mₑ": {"along a": 1.0, "along b": 1.8, "along c": 21}, "hole_density_of_states_mass_mₑ": 2.6, "effective_density_of_valence_states_at_300_K_per_cm3": 1.1e+20, "valence_top_at": "Γ", "distance_to_the_next_valence_band_eV": 0.0}, "ground_state": {"method": "r²SCAN+rVV10", "program": "dft", "energy_above_hull_meV_per_atom": 48, "magnetic_order": "none"}, "run_times": {"this_property": ["r²SCAN+rVV10 single point with band energies, 5 runs (16 atoms, 20 k-points): from 9 s (bands at 40 k-points) to 37 s (bands at 320 k-points) on 16 vCPUs (Intel Xeon), summing to 2.1 min.", "r²SCAN+rVV10 single point with band energies, 2 runs (16 atoms, 20 k-points): 11 s (bands at 1 k-point) and 14 s (bands at 7 k-points) on 4 vCPUs (Intel Xeon).", "BoltzTraP2, band interpolation and Boltzmann transport (16 atoms, 4 bands, 490 irreducible k-points): 12 s on 4 vCPUs (Intel Xeon).", "Together these used 36 vCPU-minutes."]}}